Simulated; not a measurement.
{"material": "amorphous Hf₀.₆Zr₀.₄O₂ on monolayer MoS₂", "family": "amorphous insulators on monolayer channels", "design": {"channel": "MoS2", "host": "Hf", "guest": "Zr", "share": 0.4, "nitrogen": 0}, "what": "one periodic stack of amorphous Hf₀.₆Zr₀.₄O₂ and monolayer MoS₂, with two interfaces", "formula": "Hf21Mo12Zr14H8O74S24", "method": "A stack is periodic, with one perfect trigonal prismatic sheet of 12 formula units between the two faces of a film of the insulator. The film was melted and quenched alone by the learned potential PET-MAD, with every mass set to 25 u, and four hydrogens on each face, which extra anions balance (two H₂O in an oxide). Restraints kept it within 21 Å, the anions apart, and each hydrogen on an anion near its face. That potential, with D3's dispersion, laid the sheet on the film and set the stack's height. Then r²SCAN+rVV10 relaxed its atoms for up to about eight steps at Γ, and r²SCAN at one other k-point lined up the sheet and the film's middle by the potentials at their atoms. The insulator's edges are medians over 6 cells of the glass alone, which PET-MAD quenched and r²SCAN relaxed. They are from PBE0 with 1/ε∞ of exact exchange, in one snapshot of PET-MAD's zero-point and 300 K vibrations. The sheet is cut from the 2H crystal, as r²SCAN+rVV10 relaxes that. Its edges are the free sheet's in HSE06, each moved as spin–orbit coupling moves r²SCAN's. The code is our DFT code, but for the crystal, the spin–orbit shifts and the glass's ε∞, which are VASP's.", "check_against_measurements": {"summary": "This method failed its check, against 20 barriers for holes by photoemission on MoS₂ and WS₂ of one or more layers. A change of insulator was 1.31 eV off (root mean square), where 0.5 was allowed and predicting no change gives 1.28. The values were 1.0 eV off, and the worst, one each of TiO₂ and ZnO, 2.5 eV. Three changes of channel on silica were 0.95 eV off, against 0.57. Six conduction edges by internal photoemission were from 0.4 eV too low to 1.4 eV too high. These figures are from before hydrogen was tethered to the anions in the melt. The channel's gap, which the barrier for electrons subtracts, is unchecked, as are the density, the permittivity and the bonds.", "properties": {}}, "caveats": ["The barriers rest on the dipoles of the film's faces, which the potential and the assumed amount of hydrogen set, and the standard errors leave that out. The potential feels no long-range field, and nothing keeps a film unpolarised. So a stack's barriers are for the film's middle, between faces whose own can differ by 2 eV. An insulator that is grown on a sheet may meet it quite differently, and its screening of the sheet's gap isn't included.", "A stack has a gap if r²SCAN gives it over 0.3 eV at its one k-point. The others are averaged in, and the mean is unsound if they are the majority.", "By our own rule, a cell is partly crystallised if its cations' strongest Bragg peak is over half a perfect crystal's. Glassy ones have 0.15 to 0.4 of it, and some lie between.", "The hybrid's gaps of these glasses can miss those of real films by about 2 eV either way. Silica's is 9.9 eV against a measured 8.9 (Afanas'ev and Stesmans, 2000).", "The quick quench leaves defects in some films, such as molecules of water, or silicon with under four anions."], "against_photoemission": "This very pair wasn't compared. In the check's Hf₀.₆₄Al₀.₃₆O₁.₈₂ on multilayer MoS₂, the barrier for holes is 0.34 eV below one group's measured value. In the check's HfO₂ on multilayer MoS₂, the barrier for holes is 0.19 eV above the median of 2 series of measurements (whose values span 0.2 eV). This design may miss by another amount.", "this_stack": {"electron_barrier_ev": 1.9, "hole_barrier_ev": 1.809, "r2scan_gap_at_one_k_point_ev": 2.114}, "mean_of_all_stacks": {"electron_barrier_ev": 2.072, "hole_barrier_ev": 1.637, "percent_with_a_gap": 100.0}, "partly_crystallised": false, "strongest_bragg_peak_of_the_cations": 0.311, "closest_pair_across_without_hydrogen": {"atoms": "S–O", "angstrom": 3.04}, "hydrogens_on_no_anion": 0, "oxygens_with_two_or_more_hydrogens": 0, "quench_ps": 13.8, "structure_from_learned_potential": {"lattice_angstrom": [[11.0, 0.0, 0.0], [-5.5, 9.526, 0.0], [0.0, 0.0, 23.422]], "sites_fractional": [["Mo", 0.1668, 0.6734, 0.0607], ["S", 0.8333, 0.34, 0.994], ["S", 0.8342, 0.3404, 0.1271], ["Mo", 0.3341, 0.0075, 0.0606], ["S", 0.0007, 0.6732, 0.9942], ["S", 0.9999, 0.6718, 0.127], ["Mo", 0.1665, 0.1737, 0.0609], ["S", 0.8344, 0.8402, 0.9946], ["S", 0.8336, 0.8405, 0.1272], ["Mo", 0.3342, 0.5072, 0.0606], ["S", 0.0001, 0.1726, 0.9943], ["S", 0.9996, 0.1744, 0.1269], ["Mo", 0.5013, 0.84, 0.0614], ["S", 0.1679, 0.5078, 0.9943], ["S", 0.168, 0.5082, 0.1264], ["Mo", 0.4998, 0.3407, 0.0597], ["S", 0.1667, 0.0063, 0.9945], ["S", 0.1673, 0.0066, 0.1271], ["Mo", 0.6673, 0.6734, 0.0605], ["S", 0.3326, 0.3404, 0.9942], ["S", 0.3333, 0.3405, 0.127], ["Mo", 0.8341, 0.0068, 0.0607], ["S", 0.5009, 0.6741, 0.9944], ["S", 0.5013, 0.6728, 0.1274], ["Mo", 0.6674, 0.1739, 0.0606], ["S", 0.3347, 0.8403, 0.9948], ["S", 0.3338, 0.8415, 0.1273], ["Mo", 0.8344, 0.5064, 0.0603], ["S", 0.5006, 0.1737, 0.9938], ["S", 0.5004, 0.1764, 0.1259], ["Mo", 0.0, 0.8387, 0.0611], ["S", 0.6678, 0.5075, 0.9939], ["S", 0.6672, 0.506, 0.1257], ["Mo", 0.0005, 0.3403, 0.0605], ["S", 0.6672, 0.0063, 0.9946], ["S", 0.6688, 0.0078, 0.1271], ["O", 0.2139, 0.0796, 0.4472], ["Hf", 0.2934, 0.4883, 0.6055], ["O", 0.7214, 0.7928, 0.316], ["O", 0.1748, 0.0681, 0.559], ["Hf", 0.363, 0.0983, 0.7009], ["O", 0.9542, 0.4568, 0.5956], ["O", 0.7581, 0.9561, 0.693], ["O", 0.4975, 0.2688, 0.4473], ["O", 0.6227, 0.0701, 0.4368], ["Hf", 0.7836, 0.9964, 0.343], ["Hf", 0.4881, 0.4522, 0.457], ["O", 0.0948, 0.7107, 0.5316], ["O", 0.5772, 0.9329, 0.3305], ["Hf", 0.7769, 0.7335, 0.3995], ["Zr", 0.936, 0.2953, 0.7958], ["O", 0.3461, 0.3906, 0.6695], ["Zr", 0.5734, 0.5159, 0.6571], ["Zr", 0.5201, 0.6339, 0.3014], ["O", 0.8214, 0.2129, 0.5126], ["O", 0.8429, 0.6178, 0.3548], ["O", 0.5422, 0.0747, 0.2363], ["Hf", 0.6295, 0.9956, 0.7429], ["O", 0.9165, 0.4697, 0.7754], ["Zr", 0.7495, 0.0035, 0.4848], ["O", 0.0644, 0.365, 0.7245], ["O", 0.6192, 0.0636, 0.6537], ["O", 0.3095, 0.9551, 0.5108], ["O", 0.2065, 0.1695, 0.3449], ["Zr", 0.082, 0.1611, 0.4207], ["O", 0.6494, 0.5536, 0.2577], ["O", 0.7184, 0.7316, 0.6558], ["O", 0.0856, 0.3971, 0.2458], ["Zr", 0.6196, 0.8525, 0.625], ["O", 0.7837, 0.3734, 0.388], ["Hf", 0.3822, 0.17, 0.5324], ["Hf", 0.0925, 0.8935, 0.5029], ["O", 0.7836, 0.9765, 0.5704], ["O", 0.4133, 0.6674, 0.3655], ["O", 0.6833, 0.8592, 0.4177], ["Hf", 0.6937, 0.2642, 0.4646], ["O", 0.6222, 0.3567, 0.8348], ["O", 0.3787, 0.9469, 0.3751], ["O", 0.5081, 0.2522, 0.3303], ["O", 0.8549, 0.1587, 0.2934], ["O", 0.6784, 0.8829, 0.7952], ["O", 0.4057, 0.7389, 0.2543], ["O", 0.9589, 0.7898, 0.2469], ["O", 0.5922, 0.2201, 0.5413], ["O", 0.4086, 0.8236, 0.6052], ["O", 0.9652, 0.7559, 0.4414], ["O", 0.9538, 0.6497, 0.6563], ["O", 0.0999, 0.3305, 0.3548], ["Hf", 0.0139, 0.8564, 0.6623], ["O", 0.4174, 0.1582, 0.6183], ["O", 0.2151, 0.9054, 0.6668], ["O", 0.9494, 0.9852, 0.4861], ["O", 0.2322, 0.5516, 0.5372], ["O", 0.001, 0.3343, 0.8728], ["O", 0.0821, 0.2481, 0.5019], ["O", 0.4239, 0.9704, 0.74], ["O", 0.285, 0.7158, 0.4428], ["O", 0.9523, 0.8151, 0.5752], ["O", 0.0304, 0.0524, 0.6528], ["O", 0.3016, 0.412, 0.4286], ["O", 0.2593, 0.9787, 0.2945], ["O", 0.6721, 0.623, 0.4699], ["Zr", 0.018, 0.3877, 0.5268], ["O", 0.6675, 0.5597, 0.7384], ["O", 0.8796, 0.1209, 0.4133], ["Zr", 0.3499, 0.1162, 0.3744], ["Hf", 0.6381, 0.2433, 0.6273], ["Zr", 0.0106, 0.0954, 0.5673], ["O", 0.5784, 0.5411, 0.3686], ["Hf", 0.4825, 0.8566, 0.4128], ["Hf", 0.743, 0.7879, 0.741], ["Zr", 0.9417, 0.3666, 0.3011], ["O", 0.7965, 0.3557, 0.684], ["O", 0.0713, 0.5596, 0.3501], ["Hf", 0.948, 0.567, 0.4151], ["Hf", 0.2187, 0.5267, 0.3967], ["O", 0.7289, 0.1876, 0.7807], ["Zr", 0.0696, 0.9631, 0.2889], ["O", 0.0015, 0.1478, 0.771], ["O", 0.0493, 0.4634, 0.449], ["O", 0.841, 0.473, 0.4946], ["O", 0.4991, 0.6243, 0.6054], ["O", 0.6841, 0.4658, 0.6055], ["Hf", 0.6805, 0.4356, 0.3199], ["Zr", 0.0054, 0.5003, 0.6866], ["O", 0.095, 0.1151, 0.2394], ["Hf", 0.3106, 0.772, 0.5276], ["Hf", 0.3235, 0.7888, 0.6852], ["Hf", 0.7088, 0.3963, 0.7608], ["Hf", 0.1364, 0.2327, 0.6975], ["Hf", 0.1799, 0.2992, 0.2795], ["O", 0.5239, 0.8545, 0.5011], ["O", 0.1562, 0.6761, 0.7398], ["Zr", 0.4174, 0.9262, 0.2859], ["O", 0.955, 0.9572, 0.3626], ["O", 0.5484, 0.2872, 0.7031], ["O", 0.4046, 0.3661, 0.5341], ["O", 0.9399, 0.8459, 0.7412], ["Zr", 0.8902, 0.5968, 0.5702], ["O", 0.0992, 0.2964, 0.6092], ["O", 0.3705, 0.4519, 0.2706], ["O", 0.2161, 0.5836, 0.6539], ["O", 0.789, 0.3894, 0.2669], ["O", 0.2375, 0.148, 0.7363], ["O", 0.4977, 0.7843, 0.7046], ["H", 0.8647, 0.7106, 0.2482], ["H", 0.6264, 0.5145, 0.2196], ["H", 0.3338, 0.6722, 0.2291], ["H", 0.6242, 0.1657, 0.2427], ["H", 0.1188, 0.7056, 0.7703], ["H", 0.0365, 0.3772, 0.9092], ["H", 0.9936, 0.063, 0.7864], ["H", 0.5959, 0.3083, 0.8705]]}, "structure_after_r2scan": {"lattice_angstrom": [[11.0, 0.0, 0.0], [-5.5, 9.526, 0.0], [0.0, 0.0, 23.422]], "sites_fractional": [["Mo", 0.225, 0.7248, 0.0593], ["S", 0.8912, 0.3919, 0.9934], ["S", 0.8924, 0.3917, 0.1268], ["Mo", 0.392, 0.0585, 0.0599], ["S", 0.0582, 0.7253, 0.9931], ["S", 0.0593, 0.7248, 0.1266], ["Mo", 0.2253, 0.2247, 0.0602], ["S", 0.8921, 0.892, 0.9933], ["S", 0.8918, 0.8924, 0.1267], ["Mo", 0.3922, 0.5584, 0.0599], ["S", 0.0591, 0.2244, 0.9936], ["S", 0.0583, 0.2258, 0.1262], ["Mo", 0.5587, 0.8917, 0.0605], ["S", 0.2254, 0.558, 0.9929], ["S", 0.2251, 0.5585, 0.1264], ["Mo", 0.5588, 0.3919, 0.0592], ["S", 0.2251, 0.0581, 0.9934], ["S", 0.2258, 0.0581, 0.1269], ["Mo", 0.7256, 0.7255, 0.0599], ["S", 0.3914, 0.3915, 0.9931], ["S", 0.3926, 0.3917, 0.1265], ["Mo", 0.8917, 0.0584, 0.0599], ["S", 0.5588, 0.7256, 0.9935], ["S", 0.559, 0.7245, 0.1271], ["Mo", 0.7254, 0.2252, 0.06], ["S", 0.3928, 0.8921, 0.9933], ["S", 0.39, 0.8906, 0.1265], ["Mo", 0.8924, 0.5584, 0.0599], ["S", 0.5588, 0.2248, 0.9929], ["S", 0.5588, 0.2265, 0.1261], ["Mo", 0.0585, 0.8917, 0.0602], ["S", 0.7261, 0.5592, 0.993], ["S", 0.7257, 0.5582, 0.126], ["Mo", 0.0583, 0.3917, 0.0597], ["S", 0.7248, 0.0581, 0.9934], ["S", 0.7257, 0.0588, 0.1271], ["O", 0.192, 0.0614, 0.4464], ["Hf", 0.2759, 0.4736, 0.6055], ["O", 0.7002, 0.7755, 0.3156], ["O", 0.1557, 0.0544, 0.5583], ["Hf", 0.3453, 0.0825, 0.7019], ["O", 0.9352, 0.4412, 0.5959], ["O", 0.7396, 0.9399, 0.6949], ["O", 0.4767, 0.2501, 0.4484], ["O", 0.6038, 0.0542, 0.4376], ["Hf", 0.7661, 0.9805, 0.3425], ["Hf", 0.4691, 0.4341, 0.457], ["O", 0.0766, 0.696, 0.5316], ["O", 0.5617, 0.9231, 0.3306], ["Hf", 0.7567, 0.7163, 0.3998], ["Zr", 0.9211, 0.2816, 0.7955], ["O", 0.327, 0.3751, 0.67], ["Zr", 0.5553, 0.5003, 0.6582], ["Zr", 0.5002, 0.617, 0.301], ["O", 0.804, 0.197, 0.5122], ["O", 0.8237, 0.6014, 0.3552], ["O", 0.5281, 0.0661, 0.236], ["Hf", 0.6106, 0.9779, 0.7448], ["O", 0.9, 0.455, 0.7751], ["Zr", 0.7301, 0.987, 0.485], ["O", 0.0433, 0.3473, 0.7229], ["O", 0.6011, 0.0473, 0.6544], ["O", 0.2914, 0.9411, 0.5112], ["O", 0.1867, 0.1529, 0.3442], ["Zr", 0.0624, 0.1462, 0.4208], ["O", 0.6275, 0.5346, 0.2576], ["O", 0.7022, 0.717, 0.6574], ["O", 0.0698, 0.3836, 0.2455], ["Zr", 0.6018, 0.8374, 0.6263], ["O", 0.7636, 0.3584, 0.389], ["Hf", 0.3645, 0.1544, 0.534], ["Hf", 0.0736, 0.8788, 0.503], ["O", 0.7636, 0.9603, 0.571], ["O", 0.3958, 0.6521, 0.3656], ["O", 0.6646, 0.8431, 0.4175], ["Hf", 0.6742, 0.2474, 0.4652], ["O", 0.6044, 0.3336, 0.8348], ["O", 0.3607, 0.9312, 0.3742], ["O", 0.4896, 0.2355, 0.332], ["O", 0.8458, 0.144, 0.2932], ["O", 0.6578, 0.8646, 0.7971], ["O", 0.3905, 0.7254, 0.2544], ["O", 0.9341, 0.7731, 0.2461], ["O", 0.5751, 0.2052, 0.5423], ["O", 0.3902, 0.8074, 0.6053], ["O", 0.9445, 0.7393, 0.4422], ["O", 0.9358, 0.6351, 0.6564], ["O", 0.0824, 0.3162, 0.3547], ["Hf", 0.9946, 0.8406, 0.6627], ["O", 0.3992, 0.1417, 0.6191], ["O", 0.1964, 0.8908, 0.6673], ["O", 0.9299, 0.9704, 0.4867], ["O", 0.2146, 0.5375, 0.5376], ["O", 0.9815, 0.3169, 0.8738], ["O", 0.0635, 0.2338, 0.5016], ["O", 0.4066, 0.9557, 0.7408], ["O", 0.267, 0.7013, 0.4428], ["O", 0.9339, 0.7996, 0.5754], ["O", 0.0119, 0.0375, 0.6525], ["O", 0.2825, 0.3959, 0.4288], ["O", 0.2401, 0.9613, 0.2944], ["O", 0.6539, 0.6042, 0.4705], ["Zr", 0.9995, 0.3738, 0.5267], ["O", 0.6511, 0.5441, 0.7395], ["O", 0.8605, 0.1053, 0.4127], ["Zr", 0.3289, 0.0983, 0.3747], ["Hf", 0.6202, 0.2267, 0.628], ["Zr", 0.9911, 0.0814, 0.5673], ["O", 0.5592, 0.5247, 0.369], ["Hf", 0.4641, 0.8414, 0.4125], ["Hf", 0.7256, 0.7721, 0.7428], ["Zr", 0.9263, 0.3522, 0.3005], ["O", 0.7783, 0.3397, 0.6847], ["O", 0.0519, 0.5436, 0.3502], ["Hf", 0.9294, 0.5512, 0.4156], ["Hf", 0.201, 0.5119, 0.3964], ["O", 0.7144, 0.1722, 0.7808], ["Zr", 0.0503, 0.945, 0.2883], ["O", 0.9881, 0.1346, 0.7723], ["O", 0.0336, 0.4508, 0.4493], ["O", 0.8247, 0.4561, 0.4954], ["O", 0.4819, 0.609, 0.6068], ["O", 0.6667, 0.451, 0.6066], ["Hf", 0.6622, 0.4188, 0.3205], ["Zr", 0.9876, 0.4863, 0.6864], ["O", 0.079, 0.0976, 0.2385], ["Hf", 0.2923, 0.7574, 0.5275], ["Hf", 0.3052, 0.7743, 0.6851], ["Hf", 0.6923, 0.3805, 0.7607], ["Hf", 0.1188, 0.2168, 0.6975], ["Hf", 0.1596, 0.2804, 0.2795], ["O", 0.5052, 0.8385, 0.5008], ["O", 0.1389, 0.6594, 0.7402], ["Zr", 0.4034, 0.9154, 0.2849], ["O", 0.9352, 0.9394, 0.3622], ["O", 0.5308, 0.2717, 0.7035], ["O", 0.3863, 0.3511, 0.5346], ["O", 0.9229, 0.8315, 0.7417], ["Zr", 0.8709, 0.5817, 0.5702], ["O", 0.0818, 0.2823, 0.6091], ["O", 0.3494, 0.434, 0.2712], ["O", 0.1979, 0.569, 0.6539], ["O", 0.7683, 0.369, 0.2679], ["O", 0.22, 0.1326, 0.7366], ["O", 0.4787, 0.7705, 0.705], ["H", 0.8386, 0.6953, 0.2472], ["H", 0.5974, 0.4908, 0.2206], ["H", 0.319, 0.6601, 0.2284], ["H", 0.6097, 0.158, 0.2424], ["H", 0.1005, 0.6845, 0.7719], ["H", 0.0503, 0.3523, 0.9037], ["H", 0.9883, 0.0562, 0.7906], ["H", 0.5867, 0.2766, 0.8681]]}, "definitions": "The barrier for holes is the channel's valence edge less the insulator's, and that for electrons is the insulator's conduction edge less the channel's. By our own rule, the glass's valence edge passes over one filled level for every 20 anions, which in oxides usually puts it 0.2 to 0.7 eV under the highest, and with nitrogen can put it further. Its conduction edge passes over up to as many empty levels that are spread over fewer than ten atoms.", "run_times": ["r²SCAN and HSE06 on the channel in our DFT code, 2 runs (3 to 12 atoms): 8 to 30 s each on 16 vCPUs (AMD EPYC, Intel Xeon).", "melt, quench and vibrations of the glass with PET-MAD, 6 runs (99 atoms): 1,323 to 3,395 s each on 4 vCPUs (AMD EPYC, Intel Xeon).", "r²SCAN relaxation of the glass in our DFT code, 6 runs (99 atoms): 97 to 280 s each on 16 vCPUs (AMD EPYC, Intel Xeon).", "levels of the glass in our DFT code, once with HSE06 and twice with dielectric-dependent PBE0, 6 runs (99 atoms): 339 to 911 s each on 16 vCPUs (AMD EPYC, Intel Xeon).", "melt and quench of the film with PET-MAD, 16 runs (117 atoms): 685 to 2,008 s each on 4 vCPUs (AMD EPYC, Intel Xeon).", "relaxation of the sheet on the film with PET-MAD and D3, 16 runs (153 atoms): 316 to 652 s each on 4 vCPUs (AMD EPYC, Intel Xeon).", "r²SCAN+rVV10 relaxation of the stack in our DFT code, 16 runs (153 atoms): 73 to 204 s each on 16 vCPUs (AMD EPYC, Intel Xeon)."]}